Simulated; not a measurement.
{"formula": "Ag2BiCl6", "space_group": "P4_2/mnm", "property": "magnetic ground state among collinear orders", "method": {"name": "r²SCAN+rVV10", "program": "dft", "known_error": "On oxides and halides that come out as metals without a U in our tests, it told rightly whether a magnet has a net moment or is an antiferromagnet in 25 of 44, and gave moments to 32 of 38 that have no magnetic order. Its competing phases and elements may have used any of our builds. Put on one zero, their energies agreed within 0.13 meV per atom in nine of ten, but about one magnetic run in fifty ended in another state."}, "notes": ["The moments are spins alone, and a site's is that within a sphere whose radius is about 0.4 of its atom's shortest bond.", "A label such as Cl1 counts that element's sites, in the structure's order.", "The values with spin–orbit coupling rest on a further run, with no atom moved and the spins started along c. All the others leave it out.", "Without a U, r²SCAN+rVV10 can turn an insulating oxide or halide with moments into a metal.", "r²SCAN+rVV10 can give a metal moments that are too large, or that the real one lacks, and can choose the wrong order."], "caution": "Some of these results are doubtful; see the notes after them.", "values": {"magnetic_order": "ferromagnetic", "kind_of_order_is_decided_in_this_method": false, "net_moment_μB_per_formula_unit": 0.99, "magnetisation_T": 0.049, "site_moments_μB": {"Ag": 0.22, "Cl1": 0.07, "Cl2": 0.09}, "spin_polarisation_at_fermi_level_percent": -61, "whole_band_gap_of_the_insulating_spin_eV": 3.46, "with_spin_orbit": {"sizes_of_spin_moments_μB": {"Ag": 0.22}, "net_spin_moment_μB_per_formula_unit": 0.98}, "without_it_on_the_same_k_points": {"sizes_of_spin_moments_μB": {"Ag": 0.22}, "net_spin_moment_μB_per_formula_unit": 0.99}, "list_of_orders": [{"order": "parallel spins", "energy_meV_per_magnetic_atom": 0}, {"order": "spins opposed in all of the Ag–Ag pairs at 4.00 Å", "energy_meV_per_magnetic_atom": 3.3}, {"order": "no moments", "energy_meV_per_magnetic_atom": 4.3}]}, "structure": {"cell": {"a": 6.237, "c": 11.998}, "sites": [["Ag", "4e", 0, 0, 0.3333], ["Bi", "2a", 0, 0, 0], ["Cl", "4f", 0.3055, 0.3055, 0], ["Cl", "8j", 0.2969, 0.2969, 0.3286]], "relaxed_in": "r²SCAN+rVV10", "starting_structure": "a calculated one from the Alexandria database"}, "ground_state": {"method": "r²SCAN+rVV10", "program": "dft", "energy_above_hull_meV_per_atom": 29}, "notes_on_the_results": {"notes": ["By their coarse meshes of k-points, the list's energies can be several meV off.", "The polarisation is averaged over about 0.1 eV, and is negative since it favours the minority spin.", "The magnetic order is undecided, since the lowest states are too close to rank with confidence. One of them has opposed spins and no net moment, and the values are for another.", "This is the lowest state found from 12 collinear starts. The list's distances and energies, per Ag, are from rougher runs with fewer k-points, on the structure relaxed from parallel spins. With the full k-points, and relaxed only where that promised a gain, the best other state lies 1.6 meV per Ag higher.", "It is a half-metal, with its gap in the majority spin. The polarisation's average reaches an edge of that gap, so the polarisation isn't a half-metal's 100% in the other spin, and the crystal may only be near one."]}}